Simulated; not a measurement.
{"formula": "SrCrTeO6", "space_group": "P312", "property": "surface energy and band edges", "of": {"face": "(1 0 -1 1)", "terminations": ["2 O, with Te at 0.51 Å and O at 0.71 Å beneath it as cut", "2 O, with Cr at 0.43 Å beneath it as cut"]}, "method": {"name": "r²SCAN on a slab, with HSE06 for the band edges that are marked so", "program": "dft"}, "notes": ["The cut breaks 5.6 Sr–O (2.53 to 2.58 Å), 2.8 Cr–O (1.95 Å) and 2.8 Te–O (1.98 Å) bonds per nm², for the two new faces together.", "The slab's two sides differ, so its energy and stress are their means, and any pair of numbers is in the order of the terminations.", "The slab is bare and stoichiometric. A learned potential (PET-OMat) chose its cut and starting positions, from which r²SCAN relaxed it, with its middle held.", "The values leave out spin–orbit coupling.", "The remaining notes are on the crystal's structure and ground state.", "r²SCAN can choose the wrong magnetic order, or give one to a crystal that really has none."], "caution": "Some of these results are doubtful; see the notes after them.", "structure": {"cell": {"a": 5.118, "c": 5.395}, "sites": [["Sr", "1a", 0, 0, 0], ["Cr", "1d", "1/3", "2/3", 0.5], ["Te", "1f", "2/3", "1/3", 0.5], ["O", "6l", 0.002, 0.3846, 0.7002]], "relaxed_in": "r²SCAN", "starting_structure": "a calculated one, made by putting other elements into a structure from the Materials Project or the Crystallography Open Database and relaxing it with the learned potential PET-OMat", "slab": {"atoms": 108, "thickness_A": 20.6, "surface_cell": {"a": 7.42, "b": 10.16, "gamma": 70.6}}}, "values": {"mean_surface_energy_J_per_m2": null, "ionisation_energy_eV": null, "electron_affinity_eV": null}, "ground_state": {"method": "r²SCAN", "program": "dft", "energy_above_hull_meV_per_atom": 13, "magnetic_order": "antiferromagnetic"}, "notes_on_the_results": {"notes": ["Those differ slightly, which adds to the error of any difference between the runs, and can by itself fail a check.", "The slab, or the cell that it's set against, may not have kept the crystal's state of spins and orbitals, since the slab has under a quarter of that cell's gap. So its figures are unreliable, and none is given as a value.", "The remaining notes are on the crystal's structure and ground state.", "In its magnetic order, a distortion strains the crystal by up to 1.2% and shifts atoms by up to 0.08 Å, which is averaged out in the structure that is given.", "Without a U, the gap in r²SCAN of a compound with moments on an open d shell can be several times too narrow."], "on_the_method": {"known_error": "None applies, since it gives no value."}}, "run_times": {"this_property": ["The learned potential PET-OMat, first guess at the structure, which DFT may not use (36 atoms): 9 s on 4 vCPUs (AMD EPYC).", "The learned potential PET-OMat, screening and relaxations of candidate slabs, 5 runs: from 9 s (at most 96 atoms) to 9.3 min (at most 200 atoms, 7 faces) on 16 vCPUs (AMD EPYC), summing to 20 min.", "r²SCAN single point, 20 runs (spin-polarised): from 46 s (72 atoms, 6 k-points, cell with vacuum) to 32 min (180 atoms, 30 k-points, cell with vacuum) on 16 vCPUs, summing to 2.4 h.", "r²SCAN single point (36 atoms, 480 k-points, spin-polarised): 4.3 min on 16 vCPUs (AMD EPYC).", "r²SCAN single point, 4 runs (spin-polarised): from 6 s (72 atoms, 12 k-points, cell with vacuum) to 17 s (72 atoms, 48 k-points, cell with vacuum) on one H100 GPU, summing to 47 s.", "r²SCAN single point (36 atoms, 84 k-points, spin-polarised): 2.6 min on 4 vCPUs (Intel Xeon 6975P-C).", "r²SCAN relaxation in a fixed cell, 3 runs (72 atoms, spin-polarised, cell with vacuum): from 2.5 min (9 k-points, 7 steps) to 10 min (20 k-points, 6 steps) on 16 vCPUs, summing to 17 min.", "r²SCAN relaxation in a fixed cell, 2 runs (72 atoms, spin-polarised, cell with vacuum): 12 s (20 k-points, 5 steps) and 13 s (9 k-points, 10 steps) on one H100 GPU.", "r²SCAN relaxation in a fixed cell, 5 runs (108 atoms, spin-polarised, cell with vacuum): from 4.7 min (9 k-points, 8 steps) to 20 min (16 k-points, 8 steps) on 16 vCPUs, summing to 62 min.", "r²SCAN relaxation in a fixed cell (180 atoms, 16 k-points, spin-polarised, cell with vacuum, 11 steps): 21 min on 32 vCPUs (Intel Xeon).", "r²SCAN single point with band energies, 5 runs (spin-polarised): from 15 s (36 atoms, 16 k-points, bands at 1 k-point) to 40 min (108 atoms, 48 k-points, bands at 17 k-points, cell with vacuum) on 16 vCPUs, summing to 61 min.", "HSE06 single point with band energies (36 atoms, 16 k-points, bands at 2 k-points, spin-polarised): 3.4 min on 16 vCPUs (Intel Xeon).", "HSE06 single point, 2 runs (72 atoms, spin-polarised, cell with vacuum): 3.7 min (4 k-points) and 16 min (6 k-points) on 16 vCPUs (AMD EPYC).", "HSE06 single point (108 atoms, 4 k-points, spin-polarised, cell with vacuum): 5.6 min on 32 vCPUs (AMD EPYC).", "HSE06 single point (72 atoms, 6 k-points, spin-polarised, cell with vacuum): 3.3 h on 32 vCPUs (AMD EPYC).", "Together these used 208 vCPU-hours and 71 s of an H100.", "These runs were for 5 cuts of its faces together."]}}